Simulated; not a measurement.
{"formula": "Li2CaThCl8", "space_group": "P-1", "property": "band gap", "method": {"name": "HSE06, without phonons or spin–orbit coupling, but for the values that name the coupling", "program": "dft"}, "notes": ["The change that spin–orbit coupling makes to the gap is from HSE06 made self-consistent with it.", "Coordinates of k are in the reciprocal axes of the conventional cell."], "structure": {"cell": {"a": 6.371, "b": 6.498, "c": 8.333, "alpha": 106.6, "beta": 89.86, "gamma": 101.66}, "sites": [["Li", "2i", 0.4518, 0.634, 0.1709], ["Ca", "1a", 0, 0, 0], ["Th", "1b", 0, 0, 0.5], ["Cl", "2i", 0.1097, 0.7632, 0.6909], ["Cl", "2i", 0.1082, 0.7488, 0.1978], ["Cl", "2i", 0.3912, 0.2534, 0.5546], ["Cl", "2i", 0.3918, 0.2565, 0.0521]], "relaxed_in": "r²SCAN+rVV10", "starting_structure": "a calculated one from the Alexandria database"}, "values": {"band_gap_eV": 5.66, "gap_type": "indirect", "valence_top_at": "Γ", "conduction_bottom_at": "zone-boundary point k = (0, 0.5, 0)", "least_direct_gap_eV": 5.76, "least_direct_gap_at": "zone-boundary point k = (0, 0.5, 0)", "band_gap_with_spin_orbit_eV": 5.65, "least_direct_gap_with_spin_orbit_eV": 5.75}, "ground_state": {"method": "r²SCAN+rVV10", "program": "dft", "energy_above_hull_meV_per_atom": 74, "band_gap_eV": 4.71, "band_gap_with_spin_orbit_eV": 4.61, "magnetic_order": "none"}, "notes_on_the_results": {"on_the_method": {"known_error": "In our tests on ten ionic halides to which it gave 4 to 6 eV, HSE06 was 1.1 to 2.6 eV narrower than the measured band gap."}}, "run_times": {"this_property": ["HSE06 single point with band energies, 2 runs (12 atoms): 11 s (12 k-points, bands at 2 k-points) and 17 s (18 k-points, bands at 6 k-points) on 16 vCPUs (Intel Xeon).", "HSE06+SOC single point with band energies (12 atoms, 12 k-points, bands at 2 k-points): 58 s on 16 vCPUs (Intel Xeon).", "Together these used 23 vCPU-minutes."]}}